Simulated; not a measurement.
{"series": "Wet etching by HF, with no further water molecules: Si–NHSiH₃, with OH or F on the centre", "what_changes": "the number of F groups on the centre", "about": "These values are gathered from the members' own records, and the series may have further members that aren't given here. A pair of members is compared in the methods that have both. The methods disagree on it if two put it in opposite orders, each by more than any stated margin, and it's otherwise too close to tell if one is within that margin. Signs are counted likewise. A percentage is null where the mean size is within the margin. Agreement between methods doesn't show that they're right.", "quantities": [{"quantity": "the free-energy barrier at 25 °C, in kJ/mol, as the largest rise from the separate reactants, their complex or an intermediate", "methods_and_checks": ["Each cluster is a free molecule, whose name gives the bond that breaks after a dash, or as atoms 1 and 2 of its SMILES, and one step's rate isn't a film's etch rate. The functionals' values are def2-TZVPD single points by PySCF 2.15.1, in SMD water unless another continuum is named, on B3LYP-D4's structures, which a learned potential proposed, and with B3LYP-D4's vibrations. Any CCSD(T) is Psi4 1.11's DLPNO, with MP2's correction to the basis limit and ωB97M-V's solvation. The separate reactants are the cluster alone, and the etchant with its waters, each at 1 mol/L but for water, which is pure. Every method's barrier is along the path whose top is the lowest found by ωB97M-V, though it may start from a minimum beside that path, and every method's highest free energy is on that same path, which needn't be the lowest by the other methods. These calculations missed their check against measurements. ωB97M-V's barriers are 13 kJ/mol (17%) off on average for molecules in water, and order 49 of 53 clearly different pairs rightly, but its differences are about as far off as the measured ones are large. Against films' etch rates it's 27 kJ/mol (30%) off for Si, Ge and their compounds, and 44 (54%) too low for metals' oxides. It orders only 24 of 35 clear pairs of films rightly, and wrongly makes nitride faster than silica in dilute HF, and Ge slower than Si in H₂O₂."], "members": [{"member": "Si(OH)₃–NHSiH₃", "note": "Associative.", "ωB97M-V": 50.2, "PBE0-D3(BJ)": 50.6, "r²SCAN-D4": 44.7, "LC-ωPBE-D3(BJ)": 49.3, "CCSD(T)": 60.3, "ωB97M-V in C-PCM": 53.7}, {"member": "SiF₃–NHSiH₃", "note": "Associative.", "ωB97M-V": 82.3, "PBE0-D3(BJ)": 79.2, "r²SCAN-D4": 71.3, "LC-ωPBE-D3(BJ)": 80.5, "CCSD(T)": 92.4, "ωB97M-V in C-PCM": 85.9}], "agreement": {"margin": 4.0, "all methods": {"on_each_member's_sign": {"agree": 2, "disagree": 0}, "on_each_pair's_order": {"agree": 1, "disagree": 0}}, "PBE0-D3(BJ) against ωB97M-V": {"on_each_member's_sign": {"agree": 2, "disagree": 0}, "on_each_pair's_order": {"agree": 1, "disagree": 0}, "mean_difference": -1.35, "mean_absolute_difference_as_percent_of_the_mean_size": 2.6, "mean_absolute_difference_in_changes_between_members_as_percent_of_their_mean_size": 10.9}, "r²SCAN-D4 against ωB97M-V": {"on_each_member's_sign": {"agree": 2, "disagree": 0}, "on_each_pair's_order": {"agree": 1, "disagree": 0}, "mean_difference": -8.25, "mean_absolute_difference_as_percent_of_the_mean_size": 12.5, "mean_absolute_difference_in_changes_between_members_as_percent_of_their_mean_size": 17.1}, "LC-ωPBE-D3(BJ) against ωB97M-V": {"on_each_member's_sign": {"agree": 2, "disagree": 0}, "on_each_pair's_order": {"agree": 1, "disagree": 0}, "mean_difference": -1.35, "mean_absolute_difference_as_percent_of_the_mean_size": 2.0, "mean_absolute_difference_in_changes_between_members_as_percent_of_their_mean_size": 2.8}, "CCSD(T) against ωB97M-V": {"on_each_member's_sign": {"agree": 2, "disagree": 0}, "on_each_pair's_order": {"agree": 1, "disagree": 0}, "mean_difference": 10.1, "mean_absolute_difference_as_percent_of_the_mean_size": 15.2, "mean_absolute_difference_in_changes_between_members_as_percent_of_their_mean_size": 0.0}, "ωB97M-V in C-PCM against ωB97M-V": {"on_each_member's_sign": {"agree": 2, "disagree": 0}, "on_each_pair's_order": {"agree": 1, "disagree": 0}, "mean_difference": 3.55, "mean_absolute_difference_as_percent_of_the_mean_size": 5.4, "mean_absolute_difference_in_changes_between_members_as_percent_of_their_mean_size": 0.3}}}, {"quantity": "the path's highest free energy above the separate reactants at 25 °C, in kJ/mol", "methods_and_checks": ["Each cluster is a free molecule, whose name gives the bond that breaks after a dash, or as atoms 1 and 2 of its SMILES, and one step's rate isn't a film's etch rate. The functionals' values are def2-TZVPD single points by PySCF 2.15.1, in SMD water unless another continuum is named, on B3LYP-D4's structures, which a learned potential proposed, and with B3LYP-D4's vibrations. Any CCSD(T) is Psi4 1.11's DLPNO, with MP2's correction to the basis limit and ωB97M-V's solvation. The separate reactants are the cluster alone, and the etchant with its waters, each at 1 mol/L but for water, which is pure. Every method's barrier is along the path whose top is the lowest found by ωB97M-V, though it may start from a minimum beside that path, and every method's highest free energy is on that same path, which needn't be the lowest by the other methods. These calculations missed their check against measurements. ωB97M-V's barriers are 13 kJ/mol (17%) off on average for molecules in water, and order 49 of 53 clearly different pairs rightly, but its differences are about as far off as the measured ones are large. Against films' etch rates it's 27 kJ/mol (30%) off for Si, Ge and their compounds, and 44 (54%) too low for metals' oxides. It orders only 24 of 35 clear pairs of films rightly, and wrongly makes nitride faster than silica in dilute HF, and Ge slower than Si in H₂O₂."], "members": [{"member": "Si(OH)₃–NHSiH₃", "ωB97M-V": 50.2, "PBE0-D3(BJ)": 50.6, "r²SCAN-D4": 44.7, "LC-ωPBE-D3(BJ)": 49.3, "CCSD(T)": 60.3, "ωB97M-V in C-PCM": 53.7}, {"member": "SiF₃–NHSiH₃", "ωB97M-V": 82.3, "PBE0-D3(BJ)": 79.2, "r²SCAN-D4": 71.3, "LC-ωPBE-D3(BJ)": 80.5, "CCSD(T)": 92.4, "ωB97M-V in C-PCM": 85.9}], "agreement": {"margin": 4.0, "all methods": {"on_each_member's_sign": {"agree": 2, "disagree": 0}, "on_each_pair's_order": {"agree": 1, "disagree": 0}}, "PBE0-D3(BJ) against ωB97M-V": {"on_each_member's_sign": {"agree": 2, "disagree": 0}, "on_each_pair's_order": {"agree": 1, "disagree": 0}, "mean_difference": -1.35, "mean_absolute_difference_as_percent_of_the_mean_size": 2.6, "mean_absolute_difference_in_changes_between_members_as_percent_of_their_mean_size": 10.9}, "r²SCAN-D4 against ωB97M-V": {"on_each_member's_sign": {"agree": 2, "disagree": 0}, "on_each_pair's_order": {"agree": 1, "disagree": 0}, "mean_difference": -8.25, "mean_absolute_difference_as_percent_of_the_mean_size": 12.5, "mean_absolute_difference_in_changes_between_members_as_percent_of_their_mean_size": 17.1}, "LC-ωPBE-D3(BJ) against ωB97M-V": {"on_each_member's_sign": {"agree": 2, "disagree": 0}, "on_each_pair's_order": {"agree": 1, "disagree": 0}, "mean_difference": -1.35, "mean_absolute_difference_as_percent_of_the_mean_size": 2.0, "mean_absolute_difference_in_changes_between_members_as_percent_of_their_mean_size": 2.8}, "CCSD(T) against ωB97M-V": {"on_each_member's_sign": {"agree": 2, "disagree": 0}, "on_each_pair's_order": {"agree": 1, "disagree": 0}, "mean_difference": 10.1, "mean_absolute_difference_as_percent_of_the_mean_size": 15.2, "mean_absolute_difference_in_changes_between_members_as_percent_of_their_mean_size": 0.0}, "ωB97M-V in C-PCM against ωB97M-V": {"on_each_member's_sign": {"agree": 2, "disagree": 0}, "on_each_pair's_order": {"agree": 1, "disagree": 0}, "mean_difference": 3.55, "mean_absolute_difference_as_percent_of_the_mean_size": 5.4, "mean_absolute_difference_in_changes_between_members_as_percent_of_their_mean_size": 0.3}}}, {"quantity": "the free energy of the whole reaction with the neutral reagent, between separate molecules with no explicit water at 25 °C, in kJ/mol", "methods_and_checks": ["Each cluster is a free molecule, whose name gives the bond that breaks after a dash, or as atoms 1 and 2 of its SMILES, and one step's rate isn't a film's etch rate. The functionals' values are def2-TZVPD single points by PySCF 2.15.1, in SMD water unless another continuum is named, on B3LYP-D4's structures, which a learned potential proposed, and with B3LYP-D4's vibrations. Any CCSD(T) is Psi4 1.11's DLPNO, with MP2's correction to the basis limit and ωB97M-V's solvation. The separate reactants are the cluster alone, and the etchant with its waters, each at 1 mol/L but for water, which is pure.", "Against eight measured equilibria, ωB97M-V's net reactions are 28 kJ/mol (109%) too favourable for the four in which HF replaces a borate's OH, and 6 (47%) off on average for the rest.", "Against the NBS tables (Wagman et al., J. Phys. Chem. Ref. Data 11, Suppl. 2, 1982), ωB97M-V in SMD hydrates a lone HF 14 kJ/mol (43%) too weakly, and a water 4 kJ/mol (16%) too strongly, which by itself makes the side with HF too high."], "members": [{"member": "Si(OH)₃–NHSiH₃", "ωB97M-V": -71.6, "PBE0-D3(BJ)": -68.0, "r²SCAN-D4": -76.7, "LC-ωPBE-D3(BJ)": -66.6, "CCSD(T)": -71.5, "ωB97M-V in C-PCM": -73.3}, {"member": "SiF₃–NHSiH₃", "ωB97M-V": -42.2, "PBE0-D3(BJ)": -39.2, "r²SCAN-D4": -49.1, "LC-ωPBE-D3(BJ)": -36.0, "CCSD(T)": -45.0, "ωB97M-V in C-PCM": -45.2}], "agreement": {"margin": 4.0, "all methods": {"on_each_member's_sign": {"agree": 2, "disagree": 0}, "on_each_pair's_order": {"agree": 1, "disagree": 0}}, "PBE0-D3(BJ) against ωB97M-V": {"on_each_member's_sign": {"agree": 2, "disagree": 0}, "on_each_pair's_order": {"agree": 1, "disagree": 0}, "mean_difference": 3.3, "mean_absolute_difference_as_percent_of_the_mean_size": 5.8, "mean_absolute_difference_in_changes_between_members_as_percent_of_their_mean_size": 2.0}, "r²SCAN-D4 against ωB97M-V": {"on_each_member's_sign": {"agree": 2, "disagree": 0}, "on_each_pair's_order": {"agree": 1, "disagree": 0}, "mean_difference": -6.0, "mean_absolute_difference_as_percent_of_the_mean_size": 10.5, "mean_absolute_difference_in_changes_between_members_as_percent_of_their_mean_size": 6.1}, "LC-ωPBE-D3(BJ) against ωB97M-V": {"on_each_member's_sign": {"agree": 2, "disagree": 0}, "on_each_pair's_order": {"agree": 1, "disagree": 0}, "mean_difference": 5.6, "mean_absolute_difference_as_percent_of_the_mean_size": 9.8, "mean_absolute_difference_in_changes_between_members_as_percent_of_their_mean_size": 4.1}, "CCSD(T) against ωB97M-V": {"on_each_member's_sign": {"agree": 2, "disagree": 0}, "on_each_pair's_order": {"agree": 1, "disagree": 0}, "mean_difference": -1.35, "mean_absolute_difference_as_percent_of_the_mean_size": 2.5, "mean_absolute_difference_in_changes_between_members_as_percent_of_their_mean_size": 9.9}, "ωB97M-V in C-PCM against ωB97M-V": {"on_each_member's_sign": {"agree": 2, "disagree": 0}, "on_each_pair's_order": {"agree": 1, "disagree": 0}, "mean_difference": -2.35, "mean_absolute_difference_as_percent_of_the_mean_size": 4.1, "mean_absolute_difference_in_changes_between_members_as_percent_of_their_mean_size": 4.4}}}]}